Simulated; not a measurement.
{"formula": "Ba3BiN", "space_group": "P6_3/mmc", "property": "orbital make-up of the electronic states", "method": {"name": "r²SCAN+rVV10, with Löwdin's projections of the states", "program": "our DFT code", "known_error": "In our tests on 61 crystals, our DFT code and VASP agreed within 0.05 eV on a centre and 1 point on a share nine times in ten, but another choice of orbitals often changes a share by 10 to 60% of itself, and typically moves a centre by 0.1 eV, or by 0.3 for an early metal's d and 0.7 for a metal's p."}, "notes": ["Our DFT code projects the states on free atoms' orbitals, made orthogonal by Löwdin's method, and our own script averages over energy, so counts and shares are approximate.", "A shell's centre is the mean energy of the middle 80% of its filled states, over all its element's atoms, and its marks are the means around their 10% and 90% points. Its count includes its share of the bonds, so a formally empty shell has one too.", "What a shell has below the lowest energy that is counted, as in the 2s bands of N, O and F, is left out, so its count can be short.", "Energies are from the valence-band top, and states are counted down to −12 eV, or −17 for Ba 5p and Bi 6s. A shell may have gaps between its marks, so its centre is a mean and needn't be a level. Weight in a distant band can pull a mark far out, and the centre too.", "The shares of the highest filled and the lowest empty state are means over any states that are degenerate with them. Those within 0.3 eV can differ, since a flatter band nearby can outweigh that state.", "The rest of the states lies in shells that aren't named, such as most elements' outer s, or in no orbital, as between the atoms. Most metals' empty p shells aren't projected on, so their neighbours' counts and shares take in part of that weight.", "The empty d shell of Ba is projected on for the shares, and not for the counts.", "The d shell of Ba is wide enough to take in part of the neighbours' states, so its weight in the filled states can be too high.", "These states are calculated without spin–orbit coupling, which would split Ba 5p and Bi 6p.", "The remaining notes are on the crystal's structure and ground state.", "Without spin–orbit coupling, the gap in r²SCAN+rVV10 of a compound of Pb, Bi or Po can be far wider than the real one, as it is in PbTe and Bi₂Te₃.", "With spin–orbit coupling a gap in r²SCAN+rVV10 is usually too narrow, so it needn't be nearer the real one than the gap without."], "caution": "The crystal's structure or ground state is in some doubt; see the notes after the results.", "structure": {"cell": {"a": 7.616, "c": 6.667}, "sites": [["Ba", "6h", 0.8413, 0.6826, 0.25], ["Bi", "2c", "1/3", "2/3", 0.25], ["N", "2a", 0, 0, 0]], "relaxed_in": "r²SCAN+rVV10", "starting_structure": "a calculated one from the Materials Project"}, "values": {"filled_shells": {"Ba 5p": {"electrons_per_atom": 6.0, "centre_eV": -13.27, "lower_mark_eV": -14.2, "upper_mark_eV": -12.4}, "Bi 6s": {"electrons_per_atom": 1.8, "centre_eV": -9.56, "lower_mark_eV": -9.7, "upper_mark_eV": -9.5}, "Bi 6p": {"electrons_per_atom": 4.8, "centre_eV": -1.09, "lower_mark_eV": -1.9, "upper_mark_eV": -0.5}, "N 2p": {"electrons_per_atom": 4.7, "centre_eV": -1.29, "lower_mark_eV": -1.8, "upper_mark_eV": -0.7}}, "shares_within_0.3_eV_of_the_valence_band_top_percent": {"Bi 6p": 53, "N 2p": 31, "Ba 5d": 10, "the rest": 5}, "shares_within_0.3_eV_of_the_conduction_band_bottom_percent": {"Ba 5d": 90, "Bi 6p": 3, "Bi 6s": 1, "N 2p": 1, "the rest": 6}, "shares_of_the_highest_filled_state_percent": {"Bi 6p": 48, "N 2p": 46, "the rest": 5}, "shares_of_the_lowest_empty_state_percent": {"Ba 5d": 94, "Bi 6p": 2, "the rest": 3}}, "ground_state": {"method": "r²SCAN+rVV10", "program": "our DFT code", "energy_above_hull_meV_per_atom": 0, "magnetic_order": "none"}, "notes_on_the_results": {"notes": ["The highest energy at which Ba 5p holds most of the states is −12.69 eV, and the next band begins 1.40 eV above that.", "The remaining notes are on the crystal's structure and ground state.", "Learned potentials relaxed some other structures of this formula and put them higher, and DFT didn't calculate them, so one may still be lower."]}, "run_times": {"this_property": ["Our DFT code, r²SCAN+rVV10 single point with density of states, 2 runs (10 atoms, 4×4×4 k-mesh, 9×9×9 k-mesh for the density of states): 12 to 22 s each on 16 vCPUs (AMD EPYC).", "Of these, the runs added for the analysis of the shells used 5.9 vCPU-minutes.", "Of these, the runs added for the analysis of the band edges used 3.2 vCPU-minutes."]}}